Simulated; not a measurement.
{"formula": "Ag3TaO4", "space_group": "C2/c", "property": "refractive index and optical absorption", "method": {"name": "r²SCAN by independent particles, moved to HSE06's gap, without excitons, local fields, phonons or spin–orbit coupling", "program": "dft", "known_error": "In our tests on 54 crystals with direct gaps over 1.2 eV, it missed the refractive index measured below the gap by 3% on average, while Abbe numbers were about a quarter too high, and absorption near the edge was often only half the measured."}, "notes": ["The onsets share the error of HSE06's gap. In our tests on nine compounds of Cu with an early transition metal, HSE06 was usually too wide, by 0.3 eV on average, and in two such oxides of Ag it was within 0.25.", "The remaining notes are on the crystal's structure and ground state.", "r²SCAN puts Cu's and Ag's filled d levels too high, so such a compound's gap is typically 0.8 to 1.5 eV too narrow, and can close."], "structure": {"cell": {"a": 10.091, "b": 5.103, "c": 10.666, "beta": 115.65}, "sites": [["Ag", "4a", 0, 0, 0], ["Ag", "8f", 0.2304, 0.4526, 0.0875], ["Ta", "4e", 0, 0.5198, 0.25], ["O", "8f", 0.0866, 0.3093, 0.4085], ["O", "8f", 0.1389, 0.2704, 0.7289]], "relaxed_in": "r²SCAN", "starting_structure": "a calculated one from the Open Quantum Materials Database"}, "values": {"refractive_index_at_long_wavelengths": 2.2, "electronic_permittivity": 4.84, "refractive_index_at_589_nm": 2.33, "refractive_index_at_589_nm_by_polarisation": {"perpendicular to the bc plane": 2.26, "along b": 2.32, "along c": 2.42}, "birefringence_at_long_wavelengths": 0.078, "birefringence_at_589_nm": 0.155, "abbe_number": null, "onset_of_direct_absorption_at_1_per_μm_eV": 2.56, "onset_above_band_gap_eV": 0.62, "onset_of_direct_absorption_at_10_per_μm_eV": 3.22, "direct_absorption_at_589_nm_per_μm": 0, "efficiency_of_an_ideal_solar_cell_0.5_μm_thick_by_direct_absorption_percent": 8.3}, "ground_state": {"method": "r²SCAN", "program": "dft", "energy_above_hull_meV_per_atom": 88, "magnetic_order": "none"}, "notes_on_the_results": {"notes": ["Every transition is moved up by 0.94 eV, which makes the least direct gap 2.46 eV, as in HSE06. The band gap in HSE06 is 1.94 eV, and without phonons nothing is absorbed between the two.", "The transition across r²SCAN's least direct gap, at Γ, is forbidden or nearly so: its Kane energy 2|p|²/m is under 0.01 eV. No transition at that point up to 3.0 eV higher has a mean Kane energy of 1 eV.", "Some polarisation reaches 1 per μm at 2.54 eV, and at 2.78 eV all of them do, a spread of 0.24 eV. The first polarisation lies along b and the last perpendicular to the bc plane, 90° apart.", "Up to 9 eV, the mean ε₂, smoothed by 0.1 eV, has a peak of 5.5 at 5.9 eV.", "The mean index rises by 0.2159 from 656 to 486 nm, for an Abbe number of 6.2, which doesn't count, since the crystal absorbs at or near those wavelengths.", "Sunlight (AM1.5G) offers 16.0 mA/cm² above the band gap of 1.94 eV, of which a film 500 nm thick on a mirror, with no reflection at its front, absorbs 5.6 by direct transitions. With only the radiative loss of a perfect absorber with that gap, a film's efficiency would be 8.3%. With so indirect a gap a real film also absorbs with a phonon's help, as silicon does, and could be far more efficient."]}, "run_times": {"this_property": ["HSE06 single point with band energies (16 atoms, 64 k-points, bands at 4 k-points): 34 s on 16 vCPUs (AMD EPYC).", "r²SCAN single point with independent-particle optics (16 atoms, 81 k-points, 156 bands, k·p interpolation between the k-points): 2.0 min on 4 vCPUs (AMD EPYC).", "r²SCAN single point with independent-particle optics (16 atoms, 81 k-points, 1 k-point for the optics, 34 empty bands): 29 s on 4 vCPUs (AMD EPYC).", "Together these used 19 vCPU-minutes."]}}